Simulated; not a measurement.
{"series": "Core levels after adsorption of SiH2(NEt2)2 on the metals, nitrides and oxides that meet in selective deposition", "what_changes": "the surface", "about": "These values are gathered from the members' own records, and the series may have further members that aren't given here. A pair of members is compared in the methods that have both. The methods disagree on it if two put it in opposite orders, each by more than any stated margin, and it's otherwise too close to tell if one is within that margin. Signs are counted likewise. A percentage is null where the mean size is within the margin. Agreement between methods doesn't show that they're right.", "quantities": [{"quantity": "Si 2p3/2 binding energy from the Fermi level, in eV", "methods_and_checks": ["Plane-wave PAW DFT in VASP 6.6.1, as the difference of total energies with and without a core hole, corrected on a surface for the hole's periodic images. Each functional takes the same structure, which r²SCAN+rVV10 in our DFT code relaxed, mostly from a learned potential's proposal. Each element's binding energies are tied to one measured line, so the functionals' agreement on their size shows little, and it's their changes between members that test them. The runs have a frozen core, and on our test molecules r²SCAN's 2p shifts of Al, Si, P and S were on average 6 to 7% larger than all-electron PySCF's, by up to 0.6 eV, and some metals' were off by as large a share or more. A small shift whose initial- and final-state parts nearly cancel can be off by a larger one. A member with unlike atoms of an element gives the sort that its note names. Unless the quantity names an element, that atom can be of another element from one member to the next, as the one that binds comes first. Outside metals each face has its own zero, its vacuum level, so a change of binding energy between faces includes that of their potentials, and spectra wouldn't show it as it stands. Members can differ in their site and coverage, and their own records have the known errors."], "members": [{"member": "bare Cu(111)", "note": "2p3/2 of Si in SiH2(NEt2)2, bonded to 2 H and 2 N, and to 2 Cu of the surface; its sort is unchecked against measurements", "r²SCAN": 100.73, "RPBE": 100.74, "PBEsol": 100.7}, {"member": "bare Ru(0001)", "note": "2p3/2 of Si in SiH2(NEt2)2, bonded to 2 H and 2 N; its own record has a doubt; its sort is unchecked against measurements", "r²SCAN": 101.14, "RPBE": 101.11, "PBEsol": 100.97}, {"member": "Ru(0001), with a quarter layer of O in hcp hollows (2×2)", "note": "2p3/2 of Si in SiH2(NEt2)2, bonded to 2 H and 2 N, and to 2 Ru of the surface; its own record has a doubt; its sort is unchecked against measurements", "r²SCAN": 100.6, "RPBE": 100.6, "PBEsol": 100.58}, {"member": "bare Mo(110)", "note": "2p3/2 of Si in SiH2(NEt2)2, bonded to 2 H and 2 N, and to 4 Mo of the surface; its sort is unchecked against measurements", "r²SCAN": 100.7, "RPBE": 100.69, "PBEsol": 100.67}], "agreement": {"margin": 0.1, "all methods": {"on_each_member's_sign": {"agree": 4, "disagree": 0}, "on_each_pair's_order": {"agree": 4, "disagree": 0, "too_close_to_tell": 2}}, "RPBE against r²SCAN": {"on_each_member's_sign": {"agree": 4, "disagree": 0}, "on_each_pair's_order": {"agree": 4, "disagree": 0, "too_close_to_tell": 2}, "mean_difference": -0.0075, "mean_absolute_difference_as_percent_of_the_mean_size": 0.0, "mean_absolute_difference_in_changes_between_members_as_percent_of_their_mean_size": 7.9}, "PBEsol against r²SCAN": {"on_each_member's_sign": {"agree": 4, "disagree": 0}, "on_each_pair's_order": {"agree": 4, "disagree": 0, "too_close_to_tell": 2}, "mean_difference": -0.0625, "mean_absolute_difference_as_percent_of_the_mean_size": 0.1, "mean_absolute_difference_in_changes_between_members_as_percent_of_their_mean_size": 27.3}}}, {"quantity": "shift from free SiH2(NEt2)2's Si bonded to 2 H and 2 N, in eV", "methods_and_checks": ["Plane-wave PAW DFT in VASP 6.6.1, as the difference of total energies with and without a core hole, corrected on a surface for the hole's periodic images. Each functional takes the same structure, which r²SCAN+rVV10 in our DFT code relaxed, mostly from a learned potential's proposal. Each element's binding energies are tied to one measured line, so the functionals' agreement on their size shows little, and it's their changes between members that test them. The runs have a frozen core, and on our test molecules r²SCAN's 2p shifts of Al, Si, P and S were on average 6 to 7% larger than all-electron PySCF's, by up to 0.6 eV, and some metals' were off by as large a share or more. A small shift whose initial- and final-state parts nearly cancel can be off by a larger one. A member with unlike atoms of an element gives the sort that its note names. Unless the quantity names an element, that atom can be of another element from one member to the next, as the one that binds comes first. Outside metals each face has its own zero, its vacuum level, so a change of binding energy between faces includes that of their potentials, and spectra wouldn't show it as it stands. Members can differ in their site and coverage, and their own records have the known errors."], "members": [{"member": "bare Cu(111)", "note": "2p3/2 of Si in SiH2(NEt2)2, bonded to 2 H and 2 N, and to 2 Cu of the surface; counted from free SiH2(NEt2)2's Si bonded to 2 H and 2 N; its sort is unchecked against measurements", "r²SCAN": -0.53, "RPBE": -0.68, "PBEsol": -0.44}, {"member": "bare Ru(0001)", "note": "2p3/2 of Si in SiH2(NEt2)2, bonded to 2 H and 2 N; counted from free SiH2(NEt2)2's Si bonded to 2 H and 2 N; its own record has a doubt; its sort is unchecked against measurements", "r²SCAN": 0.07, "RPBE": -0.05, "PBEsol": 0.08}, {"member": "Ru(0001), with a quarter layer of O in hcp hollows (2×2)", "note": "2p3/2 of Si in SiH2(NEt2)2, bonded to 2 H and 2 N, and to 2 Ru of the surface; counted from free SiH2(NEt2)2's Si bonded to 2 H and 2 N; its own record has a doubt; its sort is unchecked against measurements", "r²SCAN": -0.31, "RPBE": -0.4, "PBEsol": -0.18}, {"member": "bare Mo(110)", "note": "2p3/2 of Si in SiH2(NEt2)2, bonded to 2 H and 2 N, and to 4 Mo of the surface; counted from free SiH2(NEt2)2's Si bonded to 2 H and 2 N; its sort is unchecked against measurements", "r²SCAN": -0.79, "RPBE": -0.89, "PBEsol": -0.65}, {"member": "β-Si₃N₄(0001) with 6.0 NH₂ and 6.0 NH per nm²", "note": "2p3/2 of Si in SiH2(NEt2)2 (which has no bond to the surface), bonded to 2 H and 2 N; counted from free SiH2(NEt2)2's Si bonded to 2 H and 2 N; its sort is unchecked against measurements", "r²SCAN": -0.69, "HSE06": -0.69, "PBEsol": -0.72}, {"member": "hydroxylated α-Al₂O₃(0001), with 15.3 bridging OH per nm²", "note": "2p3/2 of Si in SiH2(NEt2)2 (which has no bond to the surface), bonded to 2 H and 2 N; counted from free SiH2(NEt2)2's Si bonded to 2 H and 2 N; its sort is unchecked against measurements", "r²SCAN": -0.78, "HSE06": -0.77, "PBEsol": -0.81}, {"member": "hydroxylated monoclinic HfO₂(-111), with 2.3 terminal OH and 2.3 bridging OH per nm²", "note": "2p3/2 of Si in SiH2(NEt2)2, bonded to 2 H and 2 N, and to O of the surface; counted from free SiH2(NEt2)2's Si bonded to 2 H and 2 N; its sort is unchecked against measurements", "r²SCAN": -0.42, "HSE06": -0.39, "PBEsol": -0.45}, {"member": "amorphous SiO₂ with 4.1 OH per nm²", "note": "2p3/2 of Si in SiH2(NEt2)2 (which has no bond to the surface), bonded to 2 H and 2 N; counted from free SiH2(NEt2)2's Si bonded to 2 H and 2 N; its sort is unchecked against measurements", "r²SCAN": 0.19, "HSE06": 0.19, "PBEsol": 0.15}, {"member": "α-cristobalite SiO₂(101) with 4.9 single silanols per nm²", "note": "2p3/2 of Si in SiH2(NEt2)2 (which has no bond to the surface), bonded to 2 H and 2 N; counted from free SiH2(NEt2)2's Si bonded to 2 H and 2 N; its sort is unchecked against measurements", "r²SCAN": 0.47, "HSE06": 0.48, "PBEsol": 0.44}, {"member": "amorphous SiO₂ with 4.1 Si–CH₃ per nm²", "note": "2p3/2 of Si in SiH2(NEt2)2 (which has no bond to the surface), bonded to 2 H and 2 N; counted from free SiH2(NEt2)2's Si bonded to 2 H and 2 N; its sort is unchecked against measurements", "r²SCAN": -0.78, "HSE06": -0.77, "PBEsol": -0.82}], "agreement": {"margin": 0.1, "all methods": {"on_each_member's_sign": {"agree": 9, "disagree": 0, "too_close_to_tell": 1}, "on_each_pair's_order": {"agree": 37, "disagree": 0, "too_close_to_tell": 8}}, "PBEsol against r²SCAN": {"on_each_member's_sign": {"agree": 9, "disagree": 0, "too_close_to_tell": 1}, "on_each_pair's_order": {"agree": 37, "disagree": 0, "too_close_to_tell": 8}, "mean_difference": 0.017, "mean_absolute_difference_as_percent_of_the_mean_size": 11.3, "mean_absolute_difference_in_changes_between_members_as_percent_of_their_mean_size": 14.9}, "HSE06 against r²SCAN": {"on_each_member's_sign": {"agree": 6, "disagree": 0}, "on_each_pair's_order": {"agree": 12, "disagree": 0, "too_close_to_tell": 3}, "mean_difference": 0.01, "mean_absolute_difference_as_percent_of_the_mean_size": 1.8, "mean_absolute_difference_in_changes_between_members_as_percent_of_their_mean_size": 1.9}, "RPBE against r²SCAN": {"on_each_member's_sign": {"agree": 3, "disagree": 0, "too_close_to_tell": 1}, "on_each_pair's_order": {"agree": 6, "disagree": 0}, "mean_difference": -0.115, "mean_absolute_difference_as_percent_of_the_mean_size": 27.1, "mean_absolute_difference_in_changes_between_members_as_percent_of_their_mean_size": 7.1}}}, {"quantity": "N 1s binding energy from the Fermi level, in eV", "methods_and_checks": ["Plane-wave PAW DFT in VASP 6.6.1, as the difference of total energies with and without a core hole, corrected on a surface for the hole's periodic images. Each functional takes the same structure, which r²SCAN+rVV10 in our DFT code relaxed, mostly from a learned potential's proposal. Each element's binding energies are tied to one measured line, so the functionals' agreement on their size shows little, and it's their changes between members that test them. The runs have a frozen core, and on our test molecules r²SCAN's 2p shifts of Al, Si, P and S were on average 6 to 7% larger than all-electron PySCF's, by up to 0.6 eV, and some metals' were off by as large a share or more. A small shift whose initial- and final-state parts nearly cancel can be off by a larger one. A member with unlike atoms of an element gives the sort that its note names. Unless the quantity names an element, that atom can be of another element from one member to the next, as the one that binds comes first. Outside metals each face has its own zero, its vacuum level, so a change of binding energy between faces includes that of their potentials, and spectra wouldn't show it as it stands. Members can differ in their site and coverage, and their own records have the known errors."], "members": [{"member": "bare Cu(111)", "note": "1s of N in SiH2(NEt2)2, bonded to 2 C and Si, and to Cu of the surface; its sort is unchecked against measurements", "r²SCAN": 398.61, "RPBE": 398.66, "PBEsol": 398.74}, {"member": "bare Ru(0001)", "note": "1s of N in SiH2(NEt2)2, bonded to 2 C and Si; its sort is unchecked against measurements", "r²SCAN": 398.34, "RPBE": 398.35, "PBEsol": 398.38}, {"member": "Ru(0001), with a quarter layer of O in hcp hollows (2×2)", "note": "1s of N in SiH2(NEt2)2, bonded to 2 C and Si, and to Ru of the surface; its own record has a doubt; its sort is unchecked against measurements", "r²SCAN": 398.52, "RPBE": 398.58, "PBEsol": 398.71}, {"member": "bare Mo(110)", "note": "1s of N in SiH2(NEt2)2, bonded to 2 C and Si, and to Mo of the surface; its sort is unchecked against measurements", "r²SCAN": 398.78, "RPBE": 398.8, "PBEsol": 398.93}], "agreement": {"margin": 0.1, "all methods": {"on_each_member's_sign": {"agree": 4, "disagree": 0}, "on_each_pair's_order": {"agree": 5, "disagree": 0, "too_close_to_tell": 1}}, "RPBE against r²SCAN": {"on_each_member's_sign": {"agree": 4, "disagree": 0}, "on_each_pair's_order": {"agree": 5, "disagree": 0, "too_close_to_tell": 1}, "mean_difference": 0.035, "mean_absolute_difference_as_percent_of_the_mean_size": 0.0, "mean_absolute_difference_in_changes_between_members_as_percent_of_their_mean_size": 12.8}, "PBEsol against r²SCAN": {"on_each_member's_sign": {"agree": 4, "disagree": 0}, "on_each_pair's_order": {"agree": 5, "disagree": 0, "too_close_to_tell": 1}, "mean_difference": 0.128, "mean_absolute_difference_as_percent_of_the_mean_size": 0.0, "mean_absolute_difference_in_changes_between_members_as_percent_of_their_mean_size": 33.3}}}, {"quantity": "shift from free SiH2(NEt2)2's N bonded to 2 C and Si, in eV", "methods_and_checks": ["Plane-wave PAW DFT in VASP 6.6.1, as the difference of total energies with and without a core hole, corrected on a surface for the hole's periodic images. Each functional takes the same structure, which r²SCAN+rVV10 in our DFT code relaxed, mostly from a learned potential's proposal. Each element's binding energies are tied to one measured line, so the functionals' agreement on their size shows little, and it's their changes between members that test them. The runs have a frozen core, and on our test molecules r²SCAN's 2p shifts of Al, Si, P and S were on average 6 to 7% larger than all-electron PySCF's, by up to 0.6 eV, and some metals' were off by as large a share or more. A small shift whose initial- and final-state parts nearly cancel can be off by a larger one. A member with unlike atoms of an element gives the sort that its note names. Unless the quantity names an element, that atom can be of another element from one member to the next, as the one that binds comes first. Outside metals each face has its own zero, its vacuum level, so a change of binding energy between faces includes that of their potentials, and spectra wouldn't show it as it stands. Members can differ in their site and coverage, and their own records have the known errors."], "members": [{"member": "bare Cu(111)", "note": "1s of N in SiH2(NEt2)2, bonded to 2 C and Si, and to Cu of the surface; counted from free SiH2(NEt2)2's N bonded to 2 C and Si; its sort is unchecked against measurements", "r²SCAN": -0.06, "RPBE": -0.2, "PBEsol": -0.03}, {"member": "bare Ru(0001)", "note": "1s of N in SiH2(NEt2)2, bonded to 2 C and Si; counted from free SiH2(NEt2)2's N bonded to 2 C and Si; its sort is unchecked against measurements", "r²SCAN": -0.15, "RPBE": -0.27, "PBEsol": -0.15}, {"member": "Ru(0001), with a quarter layer of O in hcp hollows (2×2)", "note": "1s of N in SiH2(NEt2)2, bonded to 2 C and Si, and to Ru of the surface; counted from free SiH2(NEt2)2's N bonded to 2 C and Si; its own record has a doubt; its sort is unchecked against measurements", "r²SCAN": 0.18, "RPBE": 0.1, "PBEsol": 0.3}, {"member": "bare Mo(110)", "note": "1s of N in SiH2(NEt2)2, bonded to 2 C and Si, and to Mo of the surface; counted from free SiH2(NEt2)2's N bonded to 2 C and Si; its sort is unchecked against measurements", "r²SCAN": -0.12, "RPBE": -0.24, "PBEsol": -0.04}, {"member": "β-Si₃N₄(0001) with 6.0 NH₂ and 6.0 NH per nm²", "note": "1s of N in SiH2(NEt2)2 (which has no bond to the surface), bonded to 2 C and Si; counted from free SiH2(NEt2)2's N bonded to 2 C and Si; its sort is unchecked against measurements", "r²SCAN": -0.82, "HSE06": -0.83, "PBEsol": -0.86}, {"member": "hydroxylated α-Al₂O₃(0001), with 15.3 bridging OH per nm²", "note": "1s of N in SiH2(NEt2)2 (which has no bond to the surface), bonded to 2 C and Si; counted from free SiH2(NEt2)2's N bonded to 2 C and Si; its sort is unchecked against measurements", "r²SCAN": -0.86, "HSE06": -0.86, "PBEsol": -0.9}, {"member": "hydroxylated monoclinic HfO₂(-111), with 2.3 terminal OH and 2.3 bridging OH per nm²", "note": "1s of N in SiH2(NEt2)2, bonded to 2 C and Si, and to Hf of the surface; counted from free SiH2(NEt2)2's N bonded to 2 C and Si; its sort is unchecked against measurements", "r²SCAN": -0.71, "HSE06": -0.68, "PBEsol": -0.72}, {"member": "amorphous SiO₂ with 4.1 OH per nm²", "note": "1s of N in SiH2(NEt2)2 (which has no bond to the surface), bonded to 2 C and Si; the mean of 1 at -0.02 and 1 at 0.34 in r²SCAN; counted from free SiH2(NEt2)2's N bonded to 2 C and Si; its sort is unchecked against measurements", "r²SCAN": 0.16, "HSE06": 0.15, "PBEsol": 0.12}, {"member": "α-cristobalite SiO₂(101) with 4.9 single silanols per nm²", "note": "1s of N in SiH2(NEt2)2 (which has no bond to the surface), bonded to 2 C and Si; counted from free SiH2(NEt2)2's N bonded to 2 C and Si; its sort is unchecked against measurements", "r²SCAN": 0.67, "HSE06": 0.68, "PBEsol": 0.65}, {"member": "amorphous SiO₂ with 4.1 Si–CH₃ per nm²", "note": "1s of N in SiH2(NEt2)2 (which has no bond to the surface), bonded to 2 C and Si; counted from free SiH2(NEt2)2's N bonded to 2 C and Si; its sort is unchecked against measurements", "r²SCAN": -0.94, "HSE06": -0.96, "PBEsol": -0.99}], "agreement": {"margin": 0.1, "all methods": {"on_each_member's_sign": {"agree": 7, "disagree": 0, "too_close_to_tell": 3}, "on_each_pair's_order": {"agree": 39, "disagree": 0, "too_close_to_tell": 6}}, "PBEsol against r²SCAN": {"on_each_member's_sign": {"agree": 8, "disagree": 0, "too_close_to_tell": 2}, "on_each_pair's_order": {"agree": 39, "disagree": 0, "too_close_to_tell": 6}, "mean_difference": 0.003, "mean_absolute_difference_as_percent_of_the_mean_size": 9.2, "mean_absolute_difference_in_changes_between_members_as_percent_of_their_mean_size": 9.9}, "HSE06 against r²SCAN": {"on_each_member's_sign": {"agree": 6, "disagree": 0}, "on_each_pair's_order": {"agree": 13, "disagree": 0, "too_close_to_tell": 2}, "mean_difference": 0.0, "mean_absolute_difference_as_percent_of_the_mean_size": 1.9, "mean_absolute_difference_in_changes_between_members_as_percent_of_their_mean_size": 2.9}, "RPBE against r²SCAN": {"on_each_member's_sign": {"agree": 2, "disagree": 0, "too_close_to_tell": 2}, "on_each_pair's_order": {"agree": 3, "disagree": 0, "too_close_to_tell": 3}, "mean_difference": -0.115, "mean_absolute_difference_as_percent_of_the_mean_size": 90.2, "mean_absolute_difference_in_changes_between_members_as_percent_of_their_mean_size": 17.1}}}, {"quantity": "C 1s binding energy from the Fermi level, in eV", "methods_and_checks": ["Plane-wave PAW DFT in VASP 6.6.1, as the difference of total energies with and without a core hole, corrected on a surface for the hole's periodic images. Each functional takes the same structure, which r²SCAN+rVV10 in our DFT code relaxed, mostly from a learned potential's proposal. Each element's binding energies are tied to one measured line, so the functionals' agreement on their size shows little, and it's their changes between members that test them. The runs have a frozen core, and on our test molecules r²SCAN's 2p shifts of Al, Si, P and S were on average 6 to 7% larger than all-electron PySCF's, by up to 0.6 eV, and some metals' were off by as large a share or more. A small shift whose initial- and final-state parts nearly cancel can be off by a larger one. A member with unlike atoms of an element gives the sort that its note names. Unless the quantity names an element, that atom can be of another element from one member to the next, as the one that binds comes first. Outside metals each face has its own zero, its vacuum level, so a change of binding energy between faces includes that of their potentials, and spectra wouldn't show it as it stands. Members can differ in their site and coverage, and their own records have the known errors."], "members": [{"member": "bare Cu(111)", "note": "1s of C in SiH2(NEt2)2, bonded to 2 H, N and C; its sort is unchecked against measurements", "r²SCAN": 285.9, "RPBE": 285.92, "PBEsol": 285.85}, {"member": "bare Ru(0001)", "note": "1s of C in SiH2(NEt2)2, bonded to 2 H, N and C; its sort is unchecked against measurements", "r²SCAN": 285.15, "RPBE": 285.13, "PBEsol": 285.06}, {"member": "Ru(0001), with a quarter layer of O in hcp hollows (2×2)", "note": "1s of C in SiH2(NEt2)2, bonded to 2 H, N and C; the mean of 2 at 285.46 and 2 at 285.80 in r²SCAN; its own record has a doubt; its sort is unchecked against measurements", "r²SCAN": 285.63, "RPBE": 285.65, "PBEsol": 285.61}, {"member": "bare Mo(110)", "note": "1s of C in SiH2(NEt2)2, bonded to 2 H, N and C; its sort is unchecked against measurements", "r²SCAN": 285.75, "RPBE": 285.73, "PBEsol": 285.7}], "agreement": {"margin": 0.1, "all methods": {"on_each_member's_sign": {"agree": 4, "disagree": 0}, "on_each_pair's_order": {"agree": 5, "disagree": 0, "too_close_to_tell": 1}}, "RPBE against r²SCAN": {"on_each_member's_sign": {"agree": 4, "disagree": 0}, "on_each_pair's_order": {"agree": 5, "disagree": 0, "too_close_to_tell": 1}, "mean_difference": 0.0, "mean_absolute_difference_as_percent_of_the_mean_size": 0.0, "mean_absolute_difference_in_changes_between_members_as_percent_of_their_mean_size": 6.8}, "PBEsol against r²SCAN": {"on_each_member's_sign": {"agree": 4, "disagree": 0}, "on_each_pair's_order": {"agree": 5, "disagree": 0, "too_close_to_tell": 1}, "mean_difference": -0.0525, "mean_absolute_difference_as_percent_of_the_mean_size": 0.0, "mean_absolute_difference_in_changes_between_members_as_percent_of_their_mean_size": 8.9}}}, {"quantity": "shift from free SiH2(NEt2)2's C bonded to 2 H, N and C, in eV", "methods_and_checks": ["Plane-wave PAW DFT in VASP 6.6.1, as the difference of total energies with and without a core hole, corrected on a surface for the hole's periodic images. Each functional takes the same structure, which r²SCAN+rVV10 in our DFT code relaxed, mostly from a learned potential's proposal. Each element's binding energies are tied to one measured line, so the functionals' agreement on their size shows little, and it's their changes between members that test them. The runs have a frozen core, and on our test molecules r²SCAN's 2p shifts of Al, Si, P and S were on average 6 to 7% larger than all-electron PySCF's, by up to 0.6 eV, and some metals' were off by as large a share or more. A small shift whose initial- and final-state parts nearly cancel can be off by a larger one. A member with unlike atoms of an element gives the sort that its note names. Unless the quantity names an element, that atom can be of another element from one member to the next, as the one that binds comes first. Outside metals each face has its own zero, its vacuum level, so a change of binding energy between faces includes that of their potentials, and spectra wouldn't show it as it stands. Members can differ in their site and coverage, and their own records have the known errors."], "members": [{"member": "bare Cu(111)", "note": "1s of C in SiH2(NEt2)2, bonded to 2 H, N and C; counted from free SiH2(NEt2)2's C bonded to 2 H, N and C; its sort is unchecked against measurements", "r²SCAN": -0.41, "RPBE": -0.55, "PBEsol": -0.41}, {"member": "bare Ru(0001)", "note": "1s of C in SiH2(NEt2)2, bonded to 2 H, N and C; counted from free SiH2(NEt2)2's C bonded to 2 H, N and C; its sort is unchecked against measurements", "r²SCAN": -0.96, "RPBE": -1.09, "PBEsol": -0.95}, {"member": "Ru(0001), with a quarter layer of O in hcp hollows (2×2)", "note": "1s of C in SiH2(NEt2)2, bonded to 2 H, N and C; the mean of 2 at -0.49 and 2 at -0.14 in r²SCAN; counted from free SiH2(NEt2)2's C bonded to 2 H, N and C; its own record has a doubt; its sort is unchecked against measurements", "r²SCAN": -0.32, "RPBE": -0.41, "PBEsol": -0.27}, {"member": "bare Mo(110)", "note": "1s of C in SiH2(NEt2)2, bonded to 2 H, N and C; counted from free SiH2(NEt2)2's C bonded to 2 H, N and C; its sort is unchecked against measurements", "r²SCAN": -0.78, "RPBE": -0.9, "PBEsol": -0.74}, {"member": "β-Si₃N₄(0001) with 6.0 NH₂ and 6.0 NH per nm²", "note": "1s of C in SiH2(NEt2)2 (which has no bond to the surface), bonded to 2 H, N and C; counted from free SiH2(NEt2)2's C bonded to 2 H, N and C; its sort is unchecked against measurements", "r²SCAN": -1.12, "HSE06": -1.13, "PBEsol": -1.17}, {"member": "hydroxylated α-Al₂O₃(0001), with 15.3 bridging OH per nm²", "note": "1s of C in SiH2(NEt2)2 (which has no bond to the surface), bonded to 2 H, N and C; counted from free SiH2(NEt2)2's C bonded to 2 H, N and C; its sort is unchecked against measurements", "r²SCAN": -1.08, "HSE06": -1.08, "PBEsol": -1.13}, {"member": "hydroxylated monoclinic HfO₂(-111), with 2.3 terminal OH and 2.3 bridging OH per nm²", "note": "1s of C in SiH2(NEt2)2, bonded to 2 H, N and C; counted from free SiH2(NEt2)2's C bonded to 2 H, N and C; its sort is unchecked against measurements", "r²SCAN": -0.99, "HSE06": -0.99, "PBEsol": -1.0}, {"member": "amorphous SiO₂ with 4.1 OH per nm²", "note": "1s of C in SiH2(NEt2)2 (which has no bond to the surface), bonded to 2 H, N and C; counted from free SiH2(NEt2)2's C bonded to 2 H, N and C; its sort is unchecked against measurements", "r²SCAN": -0.15, "HSE06": -0.16, "PBEsol": -0.21}, {"member": "α-cristobalite SiO₂(101) with 4.9 single silanols per nm²", "note": "1s of C in SiH2(NEt2)2 (which has no bond to the surface), bonded to 2 H, N and C; counted from free SiH2(NEt2)2's C bonded to 2 H, N and C; its sort is unchecked against measurements", "r²SCAN": 0.44, "HSE06": 0.44, "PBEsol": 0.41}, {"member": "amorphous SiO₂ with 4.1 Si–CH₃ per nm²", "note": "1s of C in SiH2(NEt2)2 (which has no bond to the surface), bonded to 2 H, N and C; counted from free SiH2(NEt2)2's C bonded to 2 H, N and C; its sort is unchecked against measurements", "r²SCAN": -1.14, "HSE06": -1.15, "PBEsol": -1.19}], "agreement": {"margin": 0.1, "all methods": {"on_each_member's_sign": {"agree": 10, "disagree": 0}, "on_each_pair's_order": {"agree": 38, "disagree": 0, "too_close_to_tell": 7}}, "PBEsol against r²SCAN": {"on_each_member's_sign": {"agree": 10, "disagree": 0}, "on_each_pair's_order": {"agree": 38, "disagree": 0, "too_close_to_tell": 7}, "mean_difference": -0.015, "mean_absolute_difference_as_percent_of_the_mean_size": 4.7, "mean_absolute_difference_in_changes_between_members_as_percent_of_their_mean_size": 7.8}, "HSE06 against r²SCAN": {"on_each_member's_sign": {"agree": 6, "disagree": 0}, "on_each_pair's_order": {"agree": 11, "disagree": 0, "too_close_to_tell": 4}, "mean_difference": -0.005, "mean_absolute_difference_as_percent_of_the_mean_size": 0.6, "mean_absolute_difference_in_changes_between_members_as_percent_of_their_mean_size": 0.8}, "RPBE against r²SCAN": {"on_each_member's_sign": {"agree": 4, "disagree": 0}, "on_each_pair's_order": {"agree": 5, "disagree": 0, "too_close_to_tell": 1}, "mean_difference": -0.12, "mean_absolute_difference_as_percent_of_the_mean_size": 19.4, "mean_absolute_difference_in_changes_between_members_as_percent_of_their_mean_size": 7.0}}}, {"quantity": "shift from free SiH2(NEt2)2's C bonded to 3 H and C, in eV", "methods_and_checks": ["Plane-wave PAW DFT in VASP 6.6.1, as the difference of total energies with and without a core hole, corrected on a surface for the hole's periodic images. Each functional takes the same structure, which r²SCAN+rVV10 in our DFT code relaxed, mostly from a learned potential's proposal. Each element's binding energies are tied to one measured line, so the functionals' agreement on their size shows little, and it's their changes between members that test them. The runs have a frozen core, and on our test molecules r²SCAN's 2p shifts of Al, Si, P and S were on average 6 to 7% larger than all-electron PySCF's, by up to 0.6 eV, and some metals' were off by as large a share or more. A small shift whose initial- and final-state parts nearly cancel can be off by a larger one. A member with unlike atoms of an element gives the sort that its note names. Unless the quantity names an element, that atom can be of another element from one member to the next, as the one that binds comes first. Outside metals each face has its own zero, its vacuum level, so a change of binding energy between faces includes that of their potentials, and spectra wouldn't show it as it stands. Members can differ in their site and coverage, and their own records have the known errors."], "members": [{"member": "bare Cu(111)", "note": "1s of C in SiH2(NEt2)2, bonded to 3 H and C; counted from free SiH2(NEt2)2's C bonded to 3 H and C; its own record has a doubt; its sort is unchecked against measurements. With a hole in every cell the work function is under 2 eV, so the species probably draws too many electrons.", "r²SCAN": 0.0, "RPBE": -0.09, "PBEsol": 0.04}, {"member": "bare Ru(0001)", "note": "1s of C in SiH2(NEt2)2, bonded to 3 H and C; counted from free SiH2(NEt2)2's C bonded to 3 H and C; its sort is unchecked against measurements", "r²SCAN": -0.97, "RPBE": -1.1, "PBEsol": -0.98}, {"member": "Ru(0001), with a quarter layer of O in hcp hollows (2×2)", "note": "1s of C in SiH2(NEt2)2, bonded to 3 H and C; the mean of 2 at -0.54 and 2 at 0.04 in r²SCAN; counted from free SiH2(NEt2)2's C bonded to 3 H and C; its own record has a doubt; its sort is unchecked against measurements", "r²SCAN": -0.25, "RPBE": -0.34, "PBEsol": -0.22}, {"member": "bare Mo(110)", "note": "1s of C in SiH2(NEt2)2, bonded to 3 H and C; counted from free SiH2(NEt2)2's C bonded to 3 H and C; its sort is unchecked against measurements", "r²SCAN": -0.81, "RPBE": -0.95, "PBEsol": -0.79}, {"member": "β-Si₃N₄(0001) with 6.0 NH₂ and 6.0 NH per nm²", "note": "1s of C in SiH2(NEt2)2 (which has no bond to the surface), bonded to 3 H and C; counted from free SiH2(NEt2)2's C bonded to 3 H and C; its sort is unchecked against measurements", "r²SCAN": -0.94, "HSE06": -0.94, "PBEsol": -0.99}, {"member": "hydroxylated α-Al₂O₃(0001), with 15.3 bridging OH per nm²", "note": "1s of C in SiH2(NEt2)2 (which has no bond to the surface), bonded to 3 H and C; counted from free SiH2(NEt2)2's C bonded to 3 H and C; its sort is unchecked against measurements", "r²SCAN": -0.96, "HSE06": -0.95, "PBEsol": -1.01}, {"member": "hydroxylated monoclinic HfO₂(-111), with 2.3 terminal OH and 2.3 bridging OH per nm²", "note": "1s of C in SiH2(NEt2)2, bonded to 3 H and C; counted from free SiH2(NEt2)2's C bonded to 3 H and C; its sort is unchecked against measurements", "r²SCAN": -0.72, "HSE06": -0.71, "PBEsol": -0.75}, {"member": "amorphous SiO₂ with 4.1 OH per nm²", "note": "1s of C in SiH2(NEt2)2 (which has no bond to the surface), bonded to 3 H and C; counted from free SiH2(NEt2)2's C bonded to 3 H and C; its sort is unchecked against measurements", "r²SCAN": -0.09, "HSE06": -0.1, "PBEsol": -0.13}, {"member": "α-cristobalite SiO₂(101) with 4.9 single silanols per nm²", "note": "1s of C in SiH2(NEt2)2 (which has no bond to the surface), bonded to 3 H and C; counted from free SiH2(NEt2)2's C bonded to 3 H and C; its sort is unchecked against measurements", "r²SCAN": 0.37, "HSE06": 0.37, "PBEsol": 0.34}, {"member": "amorphous SiO₂ with 4.1 Si–CH₃ per nm²", "note": "1s of C in SiH2(NEt2)2 (which has no bond to the surface), bonded to 3 H and C; counted from free SiH2(NEt2)2's C bonded to 3 H and C; its sort is unchecked against measurements", "r²SCAN": -1.1, "HSE06": -1.1, "PBEsol": -1.14}], "agreement": {"margin": 0.1, "all methods": {"on_each_member's_sign": {"agree": 8, "disagree": 0, "too_close_to_tell": 2}, "on_each_pair's_order": {"agree": 39, "disagree": 0, "too_close_to_tell": 6}}, "PBEsol against r²SCAN": {"on_each_member's_sign": {"agree": 8, "disagree": 0, "too_close_to_tell": 2}, "on_each_pair's_order": {"agree": 39, "disagree": 0, "too_close_to_tell": 6}, "mean_difference": -0.016, "mean_absolute_difference_as_percent_of_the_mean_size": 5.5, "mean_absolute_difference_in_changes_between_members_as_percent_of_their_mean_size": 6.6}, "HSE06 against r²SCAN": {"on_each_member's_sign": {"agree": 5, "disagree": 0, "too_close_to_tell": 1}, "on_each_pair's_order": {"agree": 14, "disagree": 0, "too_close_to_tell": 1}, "mean_difference": 0.00167, "mean_absolute_difference_as_percent_of_the_mean_size": 0.7, "mean_absolute_difference_in_changes_between_members_as_percent_of_their_mean_size": 1.3}, "RPBE against r²SCAN": {"on_each_member's_sign": {"agree": 3, "disagree": 0, "too_close_to_tell": 1}, "on_each_pair's_order": {"agree": 6, "disagree": 0}, "mean_difference": -0.113, "mean_absolute_difference_as_percent_of_the_mean_size": 22.2, "mean_absolute_difference_in_changes_between_members_as_percent_of_their_mean_size": 5.5}}}, {"quantity": "shift from the substrate's own line, of a surface atom that the species has changed, in eV", "methods_and_checks": ["Plane-wave PAW DFT in VASP 6.6.1, as the difference of total energies with and without a core hole, corrected on a surface for the hole's periodic images. Each functional takes the same structure, which r²SCAN+rVV10 in our DFT code relaxed, mostly from a learned potential's proposal. Each element's binding energies are tied to one measured line, so the functionals' agreement on their size shows little, and it's their changes between members that test them. The runs have a frozen core, and on our test molecules r²SCAN's 2p shifts of Al, Si, P and S were on average 6 to 7% larger than all-electron PySCF's, by up to 0.6 eV, and some metals' were off by as large a share or more. A small shift whose initial- and final-state parts nearly cancel can be off by a larger one. A member with unlike atoms of an element gives the sort that its note names. Unless the quantity names an element, that atom can be of another element from one member to the next, as the one that binds comes first. Outside metals each face has its own zero, its vacuum level, so a change of binding energy between faces includes that of their potentials, and spectra wouldn't show it as it stands. Members can differ in their site and coverage, and their own records have the known errors."], "members": [{"member": "bare Cu(111)", "note": "2p3/2 of surface Cu bonded to 9 Cu, and to N of the species; its sort is unchecked against measurements", "r²SCAN": -0.24, "RPBE": -0.25, "PBEsol": -0.25}, {"member": "bare Ru(0001)", "note": "3d5/2 of surface Ru bonded to H and 9 Ru; its sort is unchecked against measurements", "r²SCAN": -0.33, "RPBE": -0.34, "PBEsol": -0.3}, {"member": "Ru(0001), with a quarter layer of O in hcp hollows (2×2)", "note": "3d5/2 of surface Ru bonded to H and 9 Ru, and to Si of the species; its own record has a doubt; its sort is unchecked against measurements", "r²SCAN": -0.2, "RPBE": -0.19, "PBEsol": -0.22}, {"member": "bare Mo(110)", "note": "3d5/2 of surface Mo bonded to H and 10 Mo, and to Si of the species; its sort is unchecked against measurements", "r²SCAN": -0.35, "RPBE": -0.34, "PBEsol": -0.35}, {"member": "hydroxylated monoclinic HfO₂(-111), with 2.3 terminal OH and 2.3 bridging OH per nm²", "note": "4f7/2 of surface Hf bonded to 6 O, and to N of the species; its sort is unchecked against measurements", "r²SCAN": 0.02, "HSE06": 0.03, "PBEsol": 0.02}], "agreement": {"margin": 0.1, "all methods": {"on_each_member's_sign": {"agree": 4, "disagree": 0, "too_close_to_tell": 1}, "on_each_pair's_order": {"agree": 5, "disagree": 0, "too_close_to_tell": 5}}, "PBEsol against r²SCAN": {"on_each_member's_sign": {"agree": 4, "disagree": 0, "too_close_to_tell": 1}, "on_each_pair's_order": {"agree": 5, "disagree": 0, "too_close_to_tell": 5}, "mean_difference": 0.0, "mean_absolute_difference_as_percent_of_the_mean_size": 5.3, "mean_absolute_difference_in_changes_between_members_as_percent_of_their_mean_size": 12.6}, "RPBE against r²SCAN": {"on_each_member's_sign": {"agree": 4, "disagree": 0}, "on_each_pair's_order": {"agree": 2, "disagree": 0, "too_close_to_tell": 4}, "mean_difference": 0.0, "mean_absolute_difference_as_percent_of_the_mean_size": 3.6, "mean_absolute_difference_in_changes_between_members_as_percent_of_their_mean_size": null}}}, {"quantity": "Si 2p3/2 binding energy from the clean face's vacuum level, in eV", "methods_and_checks": ["Plane-wave PAW DFT in VASP 6.6.1, as the difference of total energies with and without a core hole, corrected on a surface for the hole's periodic images. Each functional takes the same structure, which r²SCAN+rVV10 in our DFT code relaxed, mostly from a learned potential's proposal. Each element's binding energies are tied to one measured line, so the functionals' agreement on their size shows little, and it's their changes between members that test them. The runs have a frozen core, and on our test molecules r²SCAN's 2p shifts of Al, Si, P and S were on average 6 to 7% larger than all-electron PySCF's, by up to 0.6 eV, and some metals' were off by as large a share or more. A small shift whose initial- and final-state parts nearly cancel can be off by a larger one. A member with unlike atoms of an element gives the sort that its note names. Unless the quantity names an element, that atom can be of another element from one member to the next, as the one that binds comes first. Outside metals each face has its own zero, its vacuum level, so a change of binding energy between faces includes that of their potentials, and spectra wouldn't show it as it stands. Members can differ in their site and coverage, and their own records have the known errors."], "members": [{"member": "β-Si₃N₄(0001) with 6.0 NH₂ and 6.0 NH per nm²", "note": "2p3/2 of Si in SiH2(NEt2)2 (which has no bond to the surface), bonded to 2 H and 2 N; its sort is unchecked against measurements", "r²SCAN": 105.43, "HSE06": 105.47, "PBEsol": 105.34}, {"member": "hydroxylated α-Al₂O₃(0001), with 15.3 bridging OH per nm²", "note": "2p3/2 of Si in SiH2(NEt2)2 (which has no bond to the surface), bonded to 2 H and 2 N; its sort is unchecked against measurements", "r²SCAN": 105.34, "HSE06": 105.39, "PBEsol": 105.25}, {"member": "hydroxylated monoclinic HfO₂(-111), with 2.3 terminal OH and 2.3 bridging OH per nm²", "note": "2p3/2 of Si in SiH2(NEt2)2, bonded to 2 H and 2 N, and to O of the surface; its sort is unchecked against measurements", "r²SCAN": 105.7, "HSE06": 105.77, "PBEsol": 105.61}, {"member": "amorphous SiO₂ with 4.1 OH per nm²", "note": "2p3/2 of Si in SiH2(NEt2)2 (which has no bond to the surface), bonded to 2 H and 2 N; its sort is unchecked against measurements", "r²SCAN": 106.3, "HSE06": 106.35, "PBEsol": 106.21}, {"member": "α-cristobalite SiO₂(101) with 4.9 single silanols per nm²", "note": "2p3/2 of Si in SiH2(NEt2)2 (which has no bond to the surface), bonded to 2 H and 2 N; its sort is unchecked against measurements", "r²SCAN": 106.59, "HSE06": 106.64, "PBEsol": 106.5}, {"member": "amorphous SiO₂ with 4.1 Si–CH₃ per nm²", "note": "2p3/2 of Si in SiH2(NEt2)2 (which has no bond to the surface), bonded to 2 H and 2 N; its sort is unchecked against measurements", "r²SCAN": 105.34, "HSE06": 105.39, "PBEsol": 105.24}], "agreement": {"margin": 0.1, "all methods": {"on_each_member's_sign": {"agree": 6, "disagree": 0}, "on_each_pair's_order": {"agree": 12, "disagree": 0, "too_close_to_tell": 3}}, "HSE06 against r²SCAN": {"on_each_member's_sign": {"agree": 6, "disagree": 0}, "on_each_pair's_order": {"agree": 12, "disagree": 0, "too_close_to_tell": 3}, "mean_difference": 0.0517, "mean_absolute_difference_as_percent_of_the_mean_size": 0.0, "mean_absolute_difference_in_changes_between_members_as_percent_of_their_mean_size": 1.6}, "PBEsol against r²SCAN": {"on_each_member's_sign": {"agree": 6, "disagree": 0}, "on_each_pair's_order": {"agree": 12, "disagree": 0, "too_close_to_tell": 3}, "mean_difference": -0.0917, "mean_absolute_difference_as_percent_of_the_mean_size": 0.1, "mean_absolute_difference_in_changes_between_members_as_percent_of_their_mean_size": 0.5}}}, {"quantity": "N 1s binding energy from the clean face's vacuum level, in eV", "methods_and_checks": ["Plane-wave PAW DFT in VASP 6.6.1, as the difference of total energies with and without a core hole, corrected on a surface for the hole's periodic images. Each functional takes the same structure, which r²SCAN+rVV10 in our DFT code relaxed, mostly from a learned potential's proposal. Each element's binding energies are tied to one measured line, so the functionals' agreement on their size shows little, and it's their changes between members that test them. The runs have a frozen core, and on our test molecules r²SCAN's 2p shifts of Al, Si, P and S were on average 6 to 7% larger than all-electron PySCF's, by up to 0.6 eV, and some metals' were off by as large a share or more. A small shift whose initial- and final-state parts nearly cancel can be off by a larger one. A member with unlike atoms of an element gives the sort that its note names. Unless the quantity names an element, that atom can be of another element from one member to the next, as the one that binds comes first. Outside metals each face has its own zero, its vacuum level, so a change of binding energy between faces includes that of their potentials, and spectra wouldn't show it as it stands. Members can differ in their site and coverage, and their own records have the known errors."], "members": [{"member": "β-Si₃N₄(0001) with 6.0 NH₂ and 6.0 NH per nm²", "note": "1s of N in SiH2(NEt2)2 (which has no bond to the surface), bonded to 2 C and Si; its sort is unchecked against measurements", "r²SCAN": 402.72, "HSE06": 402.74, "PBEsol": 402.85}, {"member": "hydroxylated α-Al₂O₃(0001), with 15.3 bridging OH per nm²", "note": "1s of N in SiH2(NEt2)2 (which has no bond to the surface), bonded to 2 C and Si; its sort is unchecked against measurements", "r²SCAN": 402.68, "HSE06": 402.71, "PBEsol": 402.8}, {"member": "hydroxylated monoclinic HfO₂(-111), with 2.3 terminal OH and 2.3 bridging OH per nm²", "note": "1s of N in SiH2(NEt2)2, bonded to 2 C and Si, and to Hf of the surface; its sort is unchecked against measurements", "r²SCAN": 402.83, "HSE06": 402.9, "PBEsol": 402.99}, {"member": "amorphous SiO₂ with 4.1 OH per nm²", "note": "1s of N in SiH2(NEt2)2 (which has no bond to the surface), bonded to 2 C and Si; the mean of 1 at 403.51 and 1 at 403.89 in r²SCAN; its sort is unchecked against measurements", "r²SCAN": 403.7, "HSE06": 403.72, "PBEsol": 403.82}, {"member": "α-cristobalite SiO₂(101) with 4.9 single silanols per nm²", "note": "1s of N in SiH2(NEt2)2 (which has no bond to the surface), bonded to 2 C and Si; its sort is unchecked against measurements", "r²SCAN": 404.21, "HSE06": 404.25, "PBEsol": 404.35}, {"member": "amorphous SiO₂ with 4.1 Si–CH₃ per nm²", "note": "1s of N in SiH2(NEt2)2 (which has no bond to the surface), bonded to 2 C and Si; its sort is unchecked against measurements", "r²SCAN": 402.6, "HSE06": 402.61, "PBEsol": 402.72}], "agreement": {"margin": 0.1, "all methods": {"on_each_member's_sign": {"agree": 6, "disagree": 0}, "on_each_pair's_order": {"agree": 13, "disagree": 0, "too_close_to_tell": 2}}, "HSE06 against r²SCAN": {"on_each_member's_sign": {"agree": 6, "disagree": 0}, "on_each_pair's_order": {"agree": 13, "disagree": 0, "too_close_to_tell": 2}, "mean_difference": 0.0317, "mean_absolute_difference_as_percent_of_the_mean_size": 0.0, "mean_absolute_difference_in_changes_between_members_as_percent_of_their_mean_size": 3.3}, "PBEsol against r²SCAN": {"on_each_member's_sign": {"agree": 6, "disagree": 0}, "on_each_pair's_order": {"agree": 13, "disagree": 0, "too_close_to_tell": 2}, "mean_difference": 0.132, "mean_absolute_difference_as_percent_of_the_mean_size": 0.0, "mean_absolute_difference_in_changes_between_members_as_percent_of_their_mean_size": 2.4}}}, {"quantity": "C 1s binding energy from the clean face's vacuum level, in eV", "methods_and_checks": ["Plane-wave PAW DFT in VASP 6.6.1, as the difference of total energies with and without a core hole, corrected on a surface for the hole's periodic images. Each functional takes the same structure, which r²SCAN+rVV10 in our DFT code relaxed, mostly from a learned potential's proposal. Each element's binding energies are tied to one measured line, so the functionals' agreement on their size shows little, and it's their changes between members that test them. The runs have a frozen core, and on our test molecules r²SCAN's 2p shifts of Al, Si, P and S were on average 6 to 7% larger than all-electron PySCF's, by up to 0.6 eV, and some metals' were off by as large a share or more. A small shift whose initial- and final-state parts nearly cancel can be off by a larger one. A member with unlike atoms of an element gives the sort that its note names. Unless the quantity names an element, that atom can be of another element from one member to the next, as the one that binds comes first. Outside metals each face has its own zero, its vacuum level, so a change of binding energy between faces includes that of their potentials, and spectra wouldn't show it as it stands. Members can differ in their site and coverage, and their own records have the known errors."], "members": [{"member": "β-Si₃N₄(0001) with 6.0 NH₂ and 6.0 NH per nm²", "note": "1s of C in SiH2(NEt2)2 (which has no bond to the surface), bonded to 2 H, N and C; its sort is unchecked against measurements", "r²SCAN": 290.04, "HSE06": 290.07, "PBEsol": 290.01}, {"member": "hydroxylated α-Al₂O₃(0001), with 15.3 bridging OH per nm²", "note": "1s of C in SiH2(NEt2)2 (which has no bond to the surface), bonded to 2 H, N and C; its sort is unchecked against measurements", "r²SCAN": 290.08, "HSE06": 290.11, "PBEsol": 290.06}, {"member": "hydroxylated monoclinic HfO₂(-111), with 2.3 terminal OH and 2.3 bridging OH per nm²", "note": "1s of C in SiH2(NEt2)2, bonded to 2 H, N and C; its sort is unchecked against measurements", "r²SCAN": 290.17, "HSE06": 290.21, "PBEsol": 290.18}, {"member": "amorphous SiO₂ with 4.1 OH per nm²", "note": "1s of C in SiH2(NEt2)2 (which has no bond to the surface), bonded to 2 H, N and C; its sort is unchecked against measurements", "r²SCAN": 291.02, "HSE06": 291.04, "PBEsol": 290.97}, {"member": "α-cristobalite SiO₂(101) with 4.9 single silanols per nm²", "note": "1s of C in SiH2(NEt2)2 (which has no bond to the surface), bonded to 2 H, N and C; its sort is unchecked against measurements", "r²SCAN": 291.6, "HSE06": 291.64, "PBEsol": 291.59}, {"member": "amorphous SiO₂ with 4.1 Si–CH₃ per nm²", "note": "1s of C in SiH2(NEt2)2 (which has no bond to the surface), bonded to 2 H, N and C; its sort is unchecked against measurements", "r²SCAN": 290.02, "HSE06": 290.05, "PBEsol": 289.99}], "agreement": {"margin": 0.1, "all methods": {"on_each_member's_sign": {"agree": 6, "disagree": 0}, "on_each_pair's_order": {"agree": 11, "disagree": 0, "too_close_to_tell": 4}}, "HSE06 against r²SCAN": {"on_each_member's_sign": {"agree": 6, "disagree": 0}, "on_each_pair's_order": {"agree": 11, "disagree": 0, "too_close_to_tell": 4}, "mean_difference": 0.0317, "mean_absolute_difference_as_percent_of_the_mean_size": 0.0, "mean_absolute_difference_in_changes_between_members_as_percent_of_their_mean_size": 1.2}, "PBEsol against r²SCAN": {"on_each_member's_sign": {"agree": 6, "disagree": 0}, "on_each_pair's_order": {"agree": 11, "disagree": 0, "too_close_to_tell": 4}, "mean_difference": -0.0217, "mean_absolute_difference_as_percent_of_the_mean_size": 0.0, "mean_absolute_difference_in_changes_between_members_as_percent_of_their_mean_size": 3.4}}}]}